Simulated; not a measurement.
{"formula": "In2S", "space_group": "P31m", "property": "lattice thermal conductivity", "of": {"temperature_K": 600}, "method": {"name": "the phonons' Boltzmann equation with three-phonon, four-phonon and isotope scattering but none by electrons, and wave-like tunnelling between branches, on forces from r²SCAN+rVV10", "program": "The DFT code, phono3py 4.13 and FourPhonon 1.3, with our own scripts for the force constants", "known_error": "In our tests near 300 K, some in PBEsol, crystals that were too anharmonic for this method or had imaginary modes came out at 0.3 to 4 times the measured value."}, "notes": ["An element's sites are numbered in the order in which the structure lists them.", "The supercells' electrons are smeared by 0.2 eV, which weakens any anomaly that comes from the Fermi surface.", "Wavevectors q are in the reciprocal axes of the conventional cell."], "caution": "Some of these results are doubtful; see the notes after them.", "structure": {"cell": {"a": 6.62, "c": 5.867}, "sites": [["In", "3c", 0.2916, 0, 0], ["In", "3c", 0.6303, 0, 0.4122], ["S", "1a", 0, 0, 0.5993], ["S", "2b", "1/3", "2/3", 0.7488]], "relaxed_in": "r²SCAN+rVV10", "starting_structure": "a guess, made by putting other elements into another crystal's structure, and relaxing or resizing it with learned potentials"}, "values": {"conductivity_W_per_m_K": null}, "ground_state": {"method": "r²SCAN+rVV10", "program": "dft", "energy_above_hull_meV_per_atom": 79, "magnetic_order": "none"}, "notes_on_the_results": {"notes": ["The conductivity isn't settled, since in displacements as large as thermal motion's at 600 K the cubic forces are 46.1% of the harmonic ones, and we trust force constants of the lattice at rest only up to 30%. The fitted force constants give no imaginary phonon.", "Its phonons' widths are on average 45.3% of their frequencies, counting none as over 100%, where we trust this perturbation theory only up to 8%. Without four-phonon scattering, whose calculated rates are unsure once they are so high, the mean width would be 26.8%. The solution itself came to 0.34 W/(m K), as a mean over directions. That and the figures below may be far off, and count as no values. In our tests, crystals that were too anharmonic mostly came out at 0.4 to 0.9 times their measured conductivities, but CuI at 4 times. The force constants were fitted to the forces in 158 randomly displaced supercells, without the long-range forces of Born charges, which need a gap.", "By direction, the solution came to 0.34 W/(m K) in the plane of a and b, and 0.35 along c.", "In r²SCAN+rVV10 the crystal has no gap, or one of under 0.1 eV. Heat that electrons carry, which is most of a good metal's, is left out, and so is their scattering of phonons. In our test, InAs, InSb and black phosphorus, whose calculated gaps are under 0.1 eV, came within 13% of their measured conductivities. Cu, TiC and θ-TaN came within 15% of the lattice's part in published calculations that have that scattering, but W was 4 times as high. Al was about 2 to 3.5 times as high as published even without it. TiN, HfN, TaC and NbC, which were checked for their high values, were 4 to 9 times as high as published lattice parts.", "The heat capacity is 1.66 MJ/(m³ K). In displacements as large as classical thermal motion's, the cubic forces are 46% of the harmonic ones. The strongest bonds set that figure, which says little of a loosely held atom. Over all the modes, most of which carry little heat, the phonons' widths are on average 45.3% of their frequencies, and would be 26.8% without four-phonon scattering. Four-phonon collisions make 39% of the scattering of those that carry the heat.", "Half of the heat is carried by phonons below 26 cm⁻¹, and nine tenths below 109, in a spectrum that reaches 209. Half is carried by free paths of over 0.89 nm, in modes that hold 1.6% of the heat capacity. Half is carried by phonons that are faster than 1.5 km/s, and half by those that live longer than 0.56 ps. These medians follow whichever modes still carry the heat, so more scattering can raise them.", "By frequency, in steps of 20 cm⁻¹ from zero, the shares of the heat are 35, 32, 13, 7, 3, 2, 2, 2 and 2%, with 3% above 180. By branch, counted from the lowest at each wavevector, the first 6 carry 28, 21, 16, 4, 2 and 3%, and the other 21 together 26%.", "These are the 8 modes with the largest shares of the heat on this mesh of 1,331 wavevectors, each with its number of equivalent wavevectors, its frequency, speed and lifetime, and their joint share: branch 1 at q = (1/11, 0, 1/11), ×12, 10 cm⁻¹, 2.1 km/s, 6.1 ps, 6.6%; branch 2 at q = (1/11, 0, 1/11), ×12, 12 cm⁻¹, 2.2 km/s, 3.5 ps, 4.5%; branch 3 at q = (1/11, 0, 0), ×6, 16 cm⁻¹, 3.0 km/s, 2.8 ps, 3.7%; branch 3 at q = (1/11, 0, 1/11), ×12, 23 cm⁻¹, 3.1 km/s, 1.4 ps, 3.5%; branch 2 at q = (1/11, 0, 0), ×6, 12 cm⁻¹, 2.1 km/s, 4.4 ps, 2.9%; branch 3 at q = (0, 0, 1/11), ×2, 15 cm⁻¹, 2.9 km/s, 4.2 ps, 1.9%; branch 1 at q = (2/11, 0, 1/11), ×12, 15 cm⁻¹, 2.0 km/s, 2.2 ps, 1.8%; branch 1 at q = (1/11, 0, 0), ×6, 5 cm⁻¹, 0.99 km/s, 12 ps, 1.7%. The modes nearest Γ also stand for the longer waves that the mesh misses, so their shares, and those of the lowest frequencies, depend on the mesh. The four-phonon rates are sampled at random, so the lifetime and share of a mode that is scattered mostly that way can be far off.", "It would be 24% higher without four-phonon scattering, the same with one isotope of each element, and the same by relaxation times, which treat every collision as resisting the flow. Tunnelling between modes gives 69% of it, or 0.24 W/(m K), which is left out of the shares of the heat above. Our own correction for the longest sound waves, which phono3py's mesh samples poorly, gives 3% of the conductivity. In grains of 100 nm, whose walls scatter every phonon, it is 0.34 W/(m K), or 100% as much. Of the heat in those grains, tunnelling aside, half is carried below 27 cm⁻¹ and nine tenths below 114, and the lowest three branches carry 64%. With the bulk crystal's tunnelling, the conductivity within such a grain is 0.33 W/(m K) along a, 0.33 along b and 0.35 along c. Tunnelling isn't calculated again for the mean values without four-phonon scattering, with one isotope of each element and in grains, but is held at 0.24 W/(m K).", "By the fitted force constants, the lowest optical mode at Γ is 22 cm⁻¹, with 78% of its kinetic energy on In (55% on In2 and 22% on In1) and 22% on S (22% on S2); and the lowest mode of the waves that double the cell, at M, is 22 cm⁻¹, with 84% of its kinetic energy on In (52% on In2 and 31% on In1) and 16% on S (12% on S2). Under 40 cm⁻¹ the fit can be off by tens of cm⁻¹, and can hide a weak instability.", "At 600 K its phonons are strongly damped. Heat then also shifts their frequencies, which is left out, and can change the value by a third or more.", "A separate calculation of its harmonic spectrum, by frozen waves, found no imaginary mode at its own wavevectors.", "The remaining notes are on the crystal's structure and ground state.", "The crystal's relaxation began in space group P3 with 9 atoms in the primitive cell, and ended within 0.03 Å of the higher symmetry of space group P31m."]}, "run_times": {"this_property": ["Drawing of randomly displaced supercells: 1 s on 4 vCPUs (Intel Xeon).", "r²SCAN+rVV10 single point, 162 runs: from 12 s (36 atoms, 18 k-points) to 59 s (45 atoms, 36 k-points) on 16 vCPUs (AMD EPYC), summing to 59 min.", "phono3py and FourPhonon, phonon Boltzmann transport with three-phonon scattering and randomly sampled four-phonon processes, after a fit of force constants to given forces (9 atoms, 1,331 three-phonon q-points): 4.1 min on 16 vCPUs (Intel Xeon).", "Together these used 17 vCPU-hours."]}}